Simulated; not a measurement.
{"material": "amorphous SiO₂/largely crystalline HfO₂ with an oxide layer of Th, at 3.6×10¹⁴ cations/cm²", "family": "thinner and thicker dipole layers between amorphous silica and largely crystalline hafnia", "design": {"dopant": "Th", "codopant": null, "share": 50, "cations": 4}, "added_cations_1e14_per_cm2": {"Th": 3.63}, "method": "Learned potentials made this structure. NEP89 quenched the two films, and PET-MAD relaxed them, and then, with every mass set to 25 u, melted the middle of the stack at 5000 K, held it at 3200 K for 4.5 ps, cooled it to 1400 K in 9 ps and then to 100 K, and relaxed it. r²SCAN at 500 eV (PAW, Γ point, dipole correction) then relaxed it for up to 12 steps, towards 0.12 eV/Å. Atoms tagged 0 stayed where the potentials put them, and those tagged 2 moved as one body. The undoped stacks' and crystalline oxides' values were calculated beforehand in the DFT code, with the same PAW files. A threshold shift is the vacuum step of a blank, which is the same stack with a layer of HfO₂, less this stack's. The blank's layer has as many cations as this one. What HSE06 adds to the blank is taken from a blank with eight. No cell was tested for whether bonds still join the silica to the hafnia.", "check_against_measurements": "At this dose the method failed its check. With La, Al and Y, mean shifts from the blank were 0.165 V off, where predicting no shift gives 0.166, though the three came out in the measured order. From the stack with no layer, which wasn't the check's zero, they were 0.05 V off. The measured values were interpolated or scaled from other doses, and the other elements and quantities are unchecked at this one. No measured shift was compared for Th.", "limits": "There is no silicon channel, gate metal or fixed charge, and the layer was put at the interface by hand. The potentials have no explicit long-range electrostatics. PET-MAD's energies favour large dipoles more than r²SCAN's do, so it probably exaggerates differences between layers. The slab's free faces can set its gap. The melt's height is fixed by an assumed volume for each oxide, which the added thickness mostly repeats.", "note": "This is one small glass. Its step scatters from glass to glass by 0.6 to 1.2 V, depending on the layer, so only the mean of many is a prediction. A state's shares are as the DFT code divides it among the atoms, and another division would give other shares.", "zero_of_the_shifts": "The blank only adds HfO₂ to HfO₂, which should shift nothing, yet its vacuum step lies 0.21 ± 0.05 V from that of the stack with no layer, for an unknown cause. So the zero of these shifts is unsure by about that much, and those from the blank were mostly more negative than the measured ones.", "threshold_shift_of_all_cells_V": {"mean": -0.391, "standard_error": 0.071, "cells": 128, "mean_from_the_stack_with_no_layer": -0.178}, "r2SCAN": {"vacuum_step_hafnia_less_silica_eV": -1.224, "slab_gap_eV": 4.517, "highest_filled_state_shares": {"O": 0.94, "Si": 0.01, "Hf": 0.01, "Th": 0.04}, "lowest_empty_state_shares": {"O": 0.4, "Si": 0.0, "Hf": 0.59, "Th": 0.01}, "threshold_shift_V": 0.304, "largest_force_left_eV_per_angstrom": 0.092, "dopants": {"Th": {"effective_coordination_number": 5.74, "oxygen_bond_angstrom": 2.327, "share_of_its_oxygens_on_Si": 0.3, "share_of_its_oxygens_on_Hf": 0.75}}, "Si_O_Si_bridges": 44, "oxygens_on_one_Si": 8, "O_O_bonds": 0}, "structure_from_the_learned_potentials": {"cell_angstrom": [10.5, 10.5, 28.0], "elements": "O Si O Si O O O O O O Si O Si O O O O Si O Si O O O Si O O Si O O O O Si Si Si O O Si O Si O O O O O O O Si Si Si O Si O Si Si O Si O O O O Si O Si Si O O O O O O Si O O Hf O O Hf Hf Hf Hf O Hf O O Hf O Hf Hf Hf Hf O Hf O O O Hf O O Hf Hf O O O O O O O O O O O Hf Hf O O O O O Hf O Hf Hf O Hf Hf O O O Hf O O O O O O O Hf O O O O O O O Th O O O O O Th Th Th O O O", "tags": "011100111010010010100100011001100000111000110001110100000111101111111011211212222112122221111221122112222122121211212221211211122221121111121211111111111111", "positions_angstrom": [[3.092, 1.121, 7.658], [0.523, 8.853, 11.401], [5.245, 5.59, 10.081], [6.194, 10.33, 10.569], [2.183, 6.984, 5.866], [3.866, 6.94, 7.907], [2.202, 10.174, 9.462], [10.482, 7.783, 10.308], [2.907, 1.161, 11.554], [9.058, 6.115, 8.576], [3.036, 10.174, 10.853], [5.565, 9.463, 7.499], [1.804, 0.98, 8.623], [0.358, 5.195, 10.225], [3.583, 2.873, 5.844], [0.832, 9.074, 6.505], [8.906, 1.868, 10.503], [8.568, 6.41, 7.065], [2.164, 9.04, 11.634], [7.041, 9.083, 8.061], [3.903, 4.361, 8.14], [7.895, 2.949, 16.883], [1.005, 6.893, 8.178], [4.42, 4.039, 6.626], [9.868, 6.897, 6.176], [7.685, 5.036, 14.985], [6.149, 0.111, 13.72], [9.535, 0.22, 5.497], [8.294, 2.97, 8.126], [9.471, 5.954, 13.265], [4.608, 9.921, 10.625], [8.001, 0.454, 6.03], [0.483, 0.132, 6.232], [3.167, 1.306, 6.052], [6.786, 10.088, 5.292], [8.024, 4.979, 6.442], [1.741, 5.27, 11.085], [7.13, 5.38, 12.257], [6.022, 4.654, 11.248], [7.524, 7.674, 7.307], [7.779, 2.079, 5.851], [0.487, 0.898, 7.678], [6.946, 9.139, 9.695], [2.54, 10.173, 17.089], [7.997, 10.326, 7.559], [5.934, 3.531, 6.833], [3.774, 6.914, 6.262], [7.67, 2.427, 9.622], [1.84, 2.333, 11.179], [10.494, 8.321, 12.833], [7.532, 3.424, 6.775], [2.312, 3.824, 11.555], [3.947, 5.738, 9.014], [5.308, 9.598, 5.902], [4.627, 8.132, 5.551], [0.841, 7.464, 6.654], [4.285, 0.281, 5.485], [7.098, 0.975, 14.776], [6.633, 10.436, 12.152], [10.364, 10.258, 10.966], [9.758, 1.105, 11.638], [4.343, 5.45, 5.798], [10.442, 6.493, 9.334], [8.198, 4.96, 13.444], [6.93, 3.667, 10.317], [1.52, 6.199, 12.384], [1.584, 2.253, 9.586], [2.763, 5.977, 10.074], [4.747, 0.995, 13.795], [1.712, 0.873, 5.42], [0.316, 6.8, 13.335], [6.547, 1.199, 9.735], [3.758, 3.191, 20.702], [6.462, 8.496, 17.413], [0.085, 3.219, 16.804], [8.958, 8.437, 22.656], [1.218, 4.924, 17.467], [10.255, 3.186, 22.284], [2.344, 8.439, 21.184], [5.007, 3.187, 22.286], [6.479, 10.187, 20.894], [6.518, 1.401, 17.384], [4.827, 7.454, 16.704], [9.008, 6.686, 20.699], [9.172, 10.239, 18.616], [8.958, 1.439, 22.656], [10.255, 6.686, 22.284], [10.256, 10.186, 22.285], [7.592, 1.437, 21.181], [1.474, 1.546, 17.147], [2.641, 8.432, 19.035], [4.065, 3.308, 18.534], [5.574, 9.278, 14.459], [9.007, 10.186, 20.699], [3.709, 8.44, 22.66], [6.621, 4.814, 16.663], [10.4, 4.808, 18.946], [3.709, 4.943, 22.66], [2.343, 4.94, 21.185], [3.89, 6.808, 18.512], [0.998, 6.934, 14.77], [0.899, 4.937, 22.707], [3.709, 1.44, 22.659], [8.959, 4.938, 22.657], [1.23, 6.689, 20.895], [2.488, 6.551, 16.95], [9.009, 3.187, 20.698], [6.152, 8.436, 22.704], [10.322, 6.417, 17.029], [6.48, 3.186, 20.896], [2.72, 8.821, 14.853], [5.006, 10.186, 22.285], [3.832, 10.342, 15.31], [7.843, 8.404, 19.058], [6.151, 1.436, 22.707], [7.448, 6.728, 17.155], [1.23, 3.187, 20.897], [1.23, 10.189, 20.896], [7.593, 4.937, 21.181], [7.815, 1.496, 19.037], [2.342, 1.438, 21.185], [9.015, 6.596, 18.537], [5.32, 2.93, 16.69], [7.592, 8.437, 21.181], [3.859, 10.185, 18.662], [2.63, 5.033, 19.06], [5.129, 1.501, 18.837], [3.758, 10.188, 20.701], [5.006, 6.686, 22.285], [6.479, 6.686, 20.894], [3.758, 6.69, 20.7], [7.874, 4.831, 18.872], [10.374, 1.384, 18.623], [0.901, 8.437, 22.708], [5.02, 3.944, 12.313], [2.586, 1.422, 18.978], [9.22, 3.158, 18.54], [5.146, 10.304, 16.935], [10.258, 8.609, 18.364], [0.901, 1.436, 22.708], [5.107, 5.059, 18.254], [6.151, 4.936, 22.706], [2.68, 1.522, 15.334], [2.598, 3.343, 17.186], [3.584, 6.684, 14.837], [7.74, 10.173, 17.162], [9.149, 0.704, 13.057], [2.674, 4.738, 14.514], [0.03, 0.291, 16.194], [5.188, 8.522, 18.936], [9.162, 1.911, 14.847], [0.943, 8.473, 16.466], [4.158, 3.241, 14.313], [0.503, 2.086, 12.031], [5.151, 5.129, 15.304], [8.751, 3.433, 13.358]]}, "structure_after_r2SCAN": {"cell_angstrom": [10.5, 10.5, 28.0], "elements": "O Si O Si O O O O O O Si O Si O O O O Si O Si O O O Si O O Si O O O O Si Si Si O O Si O Si O O O O O O O Si Si Si O Si O Si Si O Si O O O O Si O Si Si O O O O O O Si O O Hf O O Hf Hf Hf Hf O Hf O O Hf O Hf Hf Hf Hf O Hf O O O Hf O O Hf Hf O O O O O O O O O O O Hf Hf O O O O O Hf O Hf Hf O Hf Hf O O O Hf O O O O O O O Hf O O O O O O O Th O O O O O Th Th Th O O O", "tags": "011100111010010010100100011001100000111000110001110100000111101111111011211212222112122221111221122112222122121211212221211211122221121111121211111111111111", "positions_angstrom": [[3.092, 1.121, 7.658], [0.483, 8.884, 11.329], [5.298, 5.71, 9.953], [6.14, 10.395, 10.469], [2.183, 6.984, 5.866], [3.866, 6.94, 7.907], [2.182, 10.149, 9.417], [10.441, 7.798, 10.264], [2.776, 1.122, 11.537], [9.058, 6.115, 8.576], [2.992, 10.164, 10.815], [5.565, 9.463, 7.499], [1.804, 0.98, 8.623], [0.353, 5.186, 10.196], [3.583, 2.873, 5.844], [0.832, 9.074, 6.505], [8.79, 1.806, 10.465], [8.568, 6.41, 7.065], [2.128, 9.008, 11.57], [7.041, 9.083, 8.061], [3.903, 4.361, 8.14], [7.742, 3.181, 16.54], [1.005, 6.893, 8.178], [4.42, 4.039, 6.626], [9.868, 6.897, 6.176], [7.691, 5.157, 14.717], [6.039, 0.337, 13.537], [9.535, 0.22, 5.497], [8.294, 2.97, 8.126], [9.479, 5.951, 12.972], [4.566, 9.946, 10.594], [8.001, 0.454, 6.03], [0.483, 0.132, 6.232], [3.167, 1.306, 6.052], [6.786, 10.088, 5.292], [8.024, 4.979, 6.442], [1.715, 5.253, 11.07], [7.076, 5.554, 12.049], [6.003, 4.745, 11.103], [7.524, 7.674, 7.307], [7.779, 2.079, 5.851], [0.487, 0.898, 7.678], [6.925, 9.17, 9.686], [2.389, 10.444, 16.713], [7.997, 10.326, 7.559], [5.934, 3.531, 6.833], [3.774, 6.914, 6.262], [7.609, 2.43, 9.57], [1.737, 2.316, 11.178], [10.409, 8.386, 12.752], [7.532, 3.424, 6.775], [2.214, 3.802, 11.608], [3.947, 5.738, 9.014], [5.308, 9.598, 5.902], [4.627, 8.132, 5.551], [0.841, 7.464, 6.654], [4.285, 0.281, 5.485], [6.854, 1.338, 14.565], [6.606, 10.605, 12.019], [10.359, 10.298, 10.894], [9.664, 1.084, 11.598], [4.343, 5.45, 5.798], [10.435, 6.493, 9.319], [8.147, 5.049, 13.173], [6.885, 3.691, 10.238], [1.516, 6.302, 12.278], [1.56, 2.258, 9.578], [2.794, 5.911, 10.1], [4.595, 1.141, 13.478], [1.712, 0.873, 5.42], [0.256, 6.855, 13.195], [6.442, 1.242, 9.587], [3.542, 3.463, 20.283], [6.272, 8.774, 16.953], [-0.067, 3.428, 16.354], [8.743, 8.71, 22.237], [1.064, 5.173, 17.006], [10.04, 3.458, 21.866], [2.128, 8.711, 20.765], [4.792, 3.459, 21.867], [6.263, 10.459, 20.475], [6.341, 1.654, 17.006], [4.644, 7.701, 16.304], [8.792, 6.958, 20.28], [9.024, 10.532, 18.164], [8.742, 1.712, 22.237], [10.039, 6.958, 21.865], [10.041, 10.458, 21.866], [7.376, 1.709, 20.762], [1.312, 1.788, 16.833], [2.419, 8.693, 18.591], [3.895, 3.588, 18.164], [5.524, 9.492, 14.297], [8.792, 10.458, 20.28], [3.494, 8.712, 22.241], [6.502, 5.071, 16.322], [10.245, 5.04, 18.498], [3.493, 5.215, 22.242], [2.127, 5.212, 20.766], [3.734, 7.062, 18.128], [0.91, 6.974, 14.624], [0.684, 5.209, 22.288], [3.493, 1.712, 22.24], [8.743, 5.21, 22.238], [1.014, 6.961, 20.477], [2.359, 6.785, 16.608], [8.793, 3.459, 20.279], [5.936, 8.708, 22.286], [10.145, 6.704, 16.694], [6.265, 3.458, 20.477], [2.55, 8.998, 14.523], [4.791, 10.458, 21.867], [3.633, 10.533, 14.964], [7.616, 8.687, 18.627], [5.935, 1.708, 22.288], [7.275, 7.012, 16.714], [1.014, 3.459, 20.478], [1.014, 10.461, 20.477], [7.378, 5.209, 20.762], [7.632, 1.729, 18.641], [2.126, 1.71, 20.766], [8.807, 6.911, 18.143], [5.163, 3.218, 16.352], [7.376, 8.709, 20.762], [3.707, 10.442, 18.278], [2.438, 5.278, 18.648], [4.936, 1.766, 18.461], [3.542, 10.46, 20.282], [4.79, 6.958, 21.866], [6.263, 6.958, 20.475], [3.543, 6.962, 20.282], [7.678, 5.111, 18.45], [10.212, 1.712, 18.325], [0.685, 8.709, 22.29], [4.943, 4.081, 12.119], [2.395, 1.674, 18.6], [9.06, 3.434, 18.17], [4.96, 10.586, 16.572], [10.045, 8.831, 18.077], [0.685, 1.708, 22.29], [4.933, 5.335, 17.883], [5.935, 5.208, 22.288], [2.476, 1.719, 14.951], [2.442, 3.561, 16.811], [3.467, 6.874, 14.467], [7.567, 10.441, 16.741], [9.068, 0.675, 13.018], [2.556, 4.904, 14.366], [-0.212, 0.438, 16.098], [4.997, 8.787, 18.511], [9.005, 2.135, 14.641], [0.85, 8.674, 16.262], [4.032, 3.403, 14.116], [0.379, 2.107, 12.0], [5.094, 5.381, 14.903], [8.583, 3.503, 13.002]]}, "run_times": ["melt and quench of 2 cells with the learned potential PET-MAD, 64 runs (156 atoms): 2,173 to 4,870 s each on 4 vCPUs (AMD EPYC, Intel Xeon).", "r²SCAN relaxation, 128 runs (156 atoms): 116 to 802 s each on 16 vCPUs (AMD EPYC, Intel Xeon).", "HSE06 single point, 4 runs (156 atoms): 356 to 681 s each on 16 vCPUs (AMD EPYC, Intel Xeon)."]}